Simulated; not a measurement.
{"formula": "K3NpO4(O2)2", "space_group": "P2_1/c", "property": "relaxed structure and formation energy", "method": {"name": "r²SCAN", "program": "dft", "known_error": "On compounds of Pa to Cm in our tests, with or without rVV10, it missed over 50 measured formation enthalpies by 0.07 to 0.08 eV per atom and 147 volumes by 2.2% on average."}, "notes": ["The values with spin–orbit coupling rest on a further run, with no atom moved and the spins started along c. All the others leave it out. With Pa to Cm we haven't tested the coupling's effect on the formation energy against measurement, and it can differ much between functionals and between programs.", "The hull is built from a list of measured and predicted phases of these elements, in the same method. Most of those were relaxed by a learned potential and then loosely by DFT, which in a few left the potential's cell as it was.", "In our tests the cohesive energies of Th to Cm missed by up to 1 eV per atom.", "A label such as K1 counts that element's sites, in the structure's order.", "The formation energy is relative to bcc K, α-Np and O₂ molecules.", "Our list of phases has no other structure of this formula, so none was compared.", "Neptunium has no stable isotope, so this crystal is radioactive.", "Its gap is called direct or indirect in the zone of the magnetic cell, which is twice as large as the crystal's primitive cell and folds its bands.", "Where the moments lie on non-metals, the gap in r²SCAN can be far narrower than a hybrid functional's.", "r²SCAN can choose the wrong magnetic order, or give one to a crystal that really has none."], "values": {"formation_energy_eV_per_atom": -1.774, "energy_above_hull_meV_per_atom": 55, "cohesive_energy_eV_per_atom": 4.24, "band_gap_eV": 0.81, "gap_is_direct": true, "least_direct_gap_eV": 0.81, "density_g_per_cm3": 3.83, "volume_Å3_per_atom": 17.42, "magnetic_order": "antiferromagnetic", "kind_of_order_is_decided_in_this_method": true, "net_moment_μB_per_formula_unit": 0.0, "formation_energy_with_spin_orbit_eV_per_atom": -1.797, "band_gap_with_spin_orbit_eV": 0.77, "dimensions_of_bonding": 3, "is_polar": false, "nearest_neighbours_Å": {"O–O": 1.33, "Np–O": 1.88, "K–O": 2.67}, "neighbours": {"K1": "8 O (6 at 2.69 to 2.82 and 2 at 3.33 Å)", "K2": "8 O at 2.67 to 2.93 Å [1 more O at 3.24 Å]", "Np": "6 O (4 at 1.88 and 2 at 2.43 Å) [NpO₆ octahedron, uneven bonds; 2 more O at 3.14 Å]", "O1 and O2": "1 Np at 1.88 Å and 3 K at 2.69 to 2.86 Å", "O3": "1 O at 1.33 Å, 1 Np at 2.43 Å and 4 K (1 at 2.67 and 3 at 3.24 to 3.35 Å)", "O4": "1 O at 1.33 Å and 4 K at 2.82 to 2.93 Å"}, "shortest_distances_of_other_pairs_Å": {"K–Np": 3.73, "K–K": 3.82}, "lowest_mixture_of_other_formulas": [{"formula": "K2NpO4", "space_group": "I4/mmm", "share_of_atoms": 0.583, "formation_energy_eV_per_atom": -2.722, "structure_is_from": "the Materials Project"}, {"formula": "KO2", "space_group": "Immm", "share_of_atoms": 0.25, "formation_energy_eV_per_atom": -0.945, "structure_is_by_analogy": true}, {"formula": "O2", "space_group": "C2/m", "share_of_atoms": 0.167, "formation_energy_eV_per_atom": -0.028, "structure_is_from": "the Materials Project"}], "energy_above_that_mixture_meV_per_atom": 55}, "structure": {"cell": {"a": 6.644, "b": 8.766, "c": 8.243, "beta": 119.41}, "sites": [["K", "2a", 0, 0, 0], ["K", "4e", 0.4286, 0.2242, 0.4299], ["Np", "2c", 0, 0, 0.5], ["O", "4e", 0.1088, 0.2016, 0.5527], ["O", "4e", 0.1731, 0.5339, 0.8796], ["O", "4e", 0.3185, 0.5776, 0.3001], ["O", "4e", 0.4849, 0.0228, 0.1806]], "relaxed_in": "r²SCAN", "before_relaxation": {"source": "a calculated one from the Alexandria database", "space_group": "P2_1/c", "cell": {"a": 6.785, "b": 8.914, "c": 8.364, "beta": 120.52}, "sites": [["K", "2a", 0, 0, 0], ["K", "4e", 0.4291, 0.2224, 0.431], ["Np", "2c", 0, 0, 0.5], ["O", "4e", 0.1052, 0.202, 0.5464], ["O", "4e", 0.1744, 0.5355, 0.8838], ["O", "4e", 0.3165, 0.5565, 0.3115], ["O", "4e", 0.482, 0.022, 0.1739]]}}, "notes_on_the_results": {"notes": ["DFT reaches this structure both by itself and after a learned potential has taken the relaxation's first steps. No distortion of lower symmetry was looked for, except any that an order of spins or orbitals brings, so the crystal may be unstable against one."]}, "run_times": {"relaxation_and_ground_state": ["The learned potential PET-OMat, first guess at the structure, which DFT may not use (24 atoms): 8 s on 4 vCPUs (AMD EPYC).", "r²SCAN single point, 2 runs (24 atoms): 38 s (48 k-points, light settings) and 94 s (24 k-points, spin-polarised) on 4 vCPUs (Intel Xeon).", "r²SCAN single point, 23 runs (spin-polarised): from 30 s (24 atoms, 60 k-points, light settings) to 3.2 min (24 atoms, 108 k-points) on 16 vCPUs, summing to 27 min.", "r²SCAN relaxation, 3 runs (spin-polarised): from 1.9 min (24 atoms, 24 k-points, 8 steps) to 15 min (48 atoms, 54 k-points, 10 steps) on 16 vCPUs (Intel Xeon), summing to 21 min.", "r²SCAN single point with band energies, 3 runs (48 atoms, spin-polarised): from 2.0 min (18 k-points, bands at 14 k-points) to 7.2 min (54 k-points, bands at 38 k-points) on 16 vCPUs (Intel Xeon), summing to 15 min.", "r²SCAN+SOC single point with band energies (48 atoms, 18 k-points, bands at 14 k-points): 18 min on 16 vCPUs (Intel Xeon).", "Together these used 22 vCPU-hours."]}}